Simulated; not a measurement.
{"formula": "K2NaCrH6", "space_group": "Fm-3m", "property": "electric field gradients and quadrupole couplings", "method": {"name": "r²SCAN", "program": "dft", "known_error": "In our tests on 74 crystals, none a known magnet or with a U, 83 quadrupole couplings lay typically 10% from the measured ones, but small ones can be far off, and in four salts with nearly degenerate d orbitals Fe's Mössbauer splittings were mostly 1.6 to 3 times too large."}, "notes": ["The gradients are for atoms at rest. Vzz is the tensor's principal value of largest size. A coupling is the size of eQVzz/h, for the isotope's tabulated quadrupole moment Q (Stone, IAEA, INDC(NDS)-0833, 2021).", "The gradients are those of the magnetic state, whose order, uneven filling of the orbitals or slight distortion can give a site a gradient or an asymmetry that the structure's symmetry forbids. Where it makes a site's atoms differ, the largest is given. An NQR line leaves out the hyperfine field of that order, which would split it.", "Our tests had no ²H.", "The remaining notes are on the crystal's structure and ground state.", "r²SCAN can choose the wrong magnetic order, or give one to a crystal that really has none."], "caution": "The crystal's structure or ground state is in some doubt; see the notes after the results.", "values": {"sites": {"K": {"Vzz_1e21_V_per_m2": 0.0}, "Na": {"Vzz_1e21_V_per_m2": 0.0}, "Cr": {"Vzz_1e21_V_per_m2": 0.0}, "H": {"Vzz_1e21_V_per_m2": 0.73, "asymmetry": 0.0, "Vzz_axis": "along ⟨100⟩ (towards a neighbouring Cr)", "isotope": "2H", "quadrupole_coupling_size_MHz": 0.05, "highest_NQR_line_MHz": 0.038}}}, "structure": {"cell": {"a": 8.108}, "sites": [["K", "8c", 0.25, 0.25, 0.25], ["Na", "4a", 0, 0, 0], ["Cr", "4b", 0.5, 0.5, 0.5], ["H", "24e", 0.2842, 0, 0]], "relaxed_in": "r²SCAN", "starting_structure": "a calculated one from the Alexandria database"}, "ground_state": {"method": "r²SCAN", "program": "dft", "energy_above_hull_meV_per_atom": 0, "magnetic_order": "antiferromagnetic"}, "notes_on_the_results": {"notes": ["Among the atoms of H, Vzz lies along 3 different directions.", "The remaining notes are on the crystal's structure and ground state.", "Without a U, the gap in r²SCAN of a compound with moments on an open d shell can be several times too narrow."]}, "run_times": {"this_property": ["r²SCAN single point with electric field gradients (20 atoms, 216 k-points, spin-polarised): 12 s on 16 vCPUs (AMD EPYC)."]}}